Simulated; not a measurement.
{"formula": "Ba2AgZnN", "space_group": "P2_1/m", "property": "electric field gradients and quadrupole couplings", "method": {"name": "r²SCAN+rVV10", "program": "dft", "known_error": "In our tests on 74 crystals, none a known magnet or with a U, 83 quadrupole couplings lay typically 10% from the measured ones, but small ones can be far off, and in four salts with nearly degenerate d orbitals Fe's Mössbauer splittings were mostly 1.6 to 3 times too large."}, "notes": ["The gradients are for atoms at rest. Vzz is the tensor's principal value of largest size. A coupling is the size of eQVzz/h, for the isotope's tabulated quadrupole moment Q (Stone, IAEA, INDC(NDS)-0833, 2021). A site's number counts its element's sites in the structure's order.", "The gradients are those of the magnetic state, whose order, uneven filling of the orbitals or slight distortion can give a site a gradient or an asymmetry that the structure's symmetry forbids. Where it makes a site's atoms differ, the largest is given. An NQR line leaves out the hyperfine field of that order, which would split it."], "caution": "Some of these results are doubtful; see the notes after them.", "values": {"sites": {"Ba1": {"Vzz_1e21_V_per_m2": 9.38, "asymmetry": 0.24, "isotope": "137Ba", "quadrupole_coupling_size_MHz": 53.5, "highest_NQR_line_MHz": 27.0}, "Ba2": {"Vzz_1e21_V_per_m2": -3.89, "asymmetry": 0.53, "isotope": "137Ba", "quadrupole_coupling_size_MHz": 22.2, "highest_NQR_line_MHz": 11.6}, "Ag": {"Vzz_1e21_V_per_m2": -11.0, "asymmetry": 0.97}, "Zn": {"Vzz_1e21_V_per_m2": -14.2, "asymmetry": 0.51, "isotope": "67Zn", "quadrupole_coupling_size_MHz": 41.8, "highest_NQR_line_MHz": 12.0}, "N": {"Vzz_1e21_V_per_m2": 1.6, "asymmetry": 0.43, "Vzz_axis": "towards a neighbouring Zn", "isotope": "14N", "quadrupole_coupling_size_MHz": 0.788, "highest_NQR_line_MHz": 0.675}}}, "structure": {"cell": {"a": 7.396, "b": 4.312, "c": 8.981, "beta": 109.64}, "sites": [["Ba", "2e", 0.1836, 0.25, 0.3751], ["Ba", "2e", 0.2019, 0.25, 0.9613], ["Ag", "2e", 0.652, 0.25, 0.3033], ["Zn", "2e", 0.5508, 0.25, 0.7407], ["N", "2e", 0.8265, 0.25, 0.8316]], "relaxed_in": "r²SCAN+rVV10", "starting_structure": "a calculated one from the Alexandria database"}, "ground_state": {"method": "r²SCAN+rVV10", "program": "dft", "energy_above_hull_meV_per_atom": 75, "magnetic_order": "ferromagnetic", "kind_of_order_is_decided_in_this_method": false}, "notes_on_the_results": {"notes": ["By Löwdin's projections, N's p orbital along the axis of Vzz holds 1.41 electrons, and the two across it 1.45 each on average. These counts move charge from anions to cations, so they compare only between sites with like neighbours, and to about 0.03 electron. In our tests an imbalance of under 0.2 electron followed the gradient poorly.", "At Ba1, Ba2, Ag and Zn, a coarser mesh of k-points may change the gradient by up to a quarter, or by 0.04 × 10²¹ V/m² where it is small.", "Where the asymmetry is near 1, Vzz's sign and axis say little.", "The remaining notes are on the crystal's structure and ground state.", "The magnetic order is undecided, since no order with opposed spins was tried. DFT often gives a metal weak moments that the real one lacks, so this one's may not be real."]}, "run_times": {"this_property": ["r²SCAN+rVV10 single point with electric field gradients, 2 runs (10 atoms, spin-polarised): 2.1 min (672 k-points) and 2.9 min (1,404 k-points) on 16 vCPUs (AMD EPYC).", "r²SCAN+rVV10 single point (10 atoms, 336 k-points, spin-polarised): 59 s on 16 vCPUs (AMD EPYC).", "Together these used 95 vCPU-minutes."]}}